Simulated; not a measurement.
{"material": "amorphous Ga₀.₇Ta₀.₃O₁.₈ on InP", "family": "amorphous insulators on silicon, germanium and other cubic channels", "design": {"channel": "InP", "host": "Ga", "guest": "Ta", "share": 0.3, "nitrogen": 0}, "what": "one cell of amorphous Ga₀.₇Ta₀.₃O₁.₈", "formula": "Ga28Ta12O72", "method": "Quenched from the melt with the learned potential PET-MAD, which also gave the vibrations, and relaxed with its cell in r²SCAN (our DFT code). The gap with vibrations is from one snapshot, so its difference from the gap at rest is noisy. A gap is at Γ. It passes over one filled level for every 20 anions, and up to as many empty ones that are spread over fewer than ten atoms. The optical permittivity is from r²SCAN in VASP.", "check_against_measurements": {"summary": "This method failed its check, against internal photoemission from one group on 12 channels and photoemission from seven groups on silicon. Between channels, a change in the insulator's conduction edge over the channel's valence edge was 0.68 eV off (root mean square), where 0.5 was allowed and predicting no change gives 0.70. A change of insulator was 0.69 eV off for electrons, against 0.64, and 0.87 for holes, against 0.92. Without silica, both were about twice as far off as predicting no change. Against internal photoemission, the conduction edges of insulators other than silica lay 0.5 eV too low on silicon, on average, and 0.5 eV too high on germanium. Barriers for holes were 0.7 eV too high on average, and Al₂O₃'s and HfO₂'s on silicon 0.9 to 2.3 eV too high. Nine of the alloy channels weren't compared, SiGe among them. The channel's gap, which the barrier for electrons subtracts, is unchecked, as are the density, the permittivity and the bonds.", "properties": {}}, "caveats": ["By our own rule, a cell is partly crystallised if its cations' strongest Bragg peak is over half a perfect crystal's. Glassy ones have 0.15 to 0.4 of it, and some lie between.", "The hybrid's gaps of these glasses can miss those of real films by about 2 eV either way. Silica's is 9.9 eV against a measured 8.9 (Afanas'ev and Stesmans, 2000)."], "quench_ps": 14.4, "partly_crystallised": false, "density_g_cm3": 5.911, "optical_permittivity_zz": 3.552, "gap_ev": {"r2scan": 3.452, "hse06": 4.619, "dielectric_dependent_pbe0": 5.688, "dielectric_dependent_pbe0_with_vibrations": 5.404}, "cations": {"Ga": {"anions_around": 4.536, "median_bond_angstrom": 1.898}, "Ta": {"anions_around": 5.5, "median_bond_angstrom": 1.954}}, "largest_force_left_ev_angstrom": 0.043, "structure_from_learned_potential": {"lattice_angstrom": [[11.444, 0.0, 0.0], [0.0, 11.444, 0.0], [0.0, 0.0, 11.444]], "sites_fractional": [["O", 0.5253, 0.8074, 0.0414], ["O", 0.3887, 0.4091, 0.1541], ["O", 0.0549, 0.8989, 0.4853], ["O", 0.4946, 0.6982, 0.362], ["Ga", 0.8749, 0.1221, 0.3475], ["Ga", 0.0854, 0.9857, 0.3468], ["Ga", 0.8771, 0.643, 0.3324], ["Ga", 0.6172, 0.286, 0.9648], ["O", 0.88, 0.5378, 0.2052], ["O", 0.0124, 0.3417, 0.5188], ["O", 0.2322, 0.9506, 0.2952], ["Ga", 0.9505, 0.1873, 0.7633], ["O", 0.7793, 0.6508, 0.991], ["O", 0.0018, 0.3443, 0.1058], ["O", 0.5499, 0.6367, 0.8559], ["Ta", 0.9073, 0.2207, 0.068], ["Ga", 0.4949, 0.7371, 0.1889], ["O", 0.8833, 0.6287, 0.7998], ["O", 0.0928, 0.6759, 0.2021], ["Ga", 0.0309, 0.5035, 0.1378], ["O", 0.7395, 0.6113, 0.3986], ["Ga", 0.3566, 0.7751, 0.3863], ["O", 0.0075, 0.1871, 0.9202], ["Ga", 0.3543, 0.0514, 0.2627], ["O", 0.5254, 0.9774, 0.8986], ["O", 0.2093, 0.273, 0.3814], ["Ga", 0.1412, 0.6067, 0.3384], ["O", 0.2467, 0.3652, 0.5985], ["O", 0.6227, 0.3394, 0.1232], ["O", 0.6622, 0.3036, 0.5692], ["O", 0.3689, 0.2085, 0.2438], ["O", 0.8522, 0.0761, 0.5039], ["O", 0.6713, 0.8062, 0.8085], ["Ga", 0.1465, 0.0384, 0.6942], ["O", 0.5957, 0.2202, 0.7993], ["O", 0.073, 0.5297, 0.688], ["O", 0.68, 0.4779, 0.7874], ["O", 0.5012, 0.1681, 0.0025], ["O", 0.4293, 0.0394, 0.6808], ["Ga", 0.3917, 0.2523, 0.0917], ["Ta", 0.8726, 0.9079, 0.1375], ["Ta", 0.4965, 0.3532, 0.4916], ["O", 0.5779, 0.8797, 0.2281], ["Ta", 0.211, 0.8554, 0.8742], ["O", 0.8425, 0.8325, 0.6163], ["O", 0.6563, 0.871, 0.4618], ["O", 0.4604, 0.0154, 0.3855], ["O", 0.2235, 0.6936, 0.4476], ["Ta", 0.7645, 0.3783, 0.6861], ["O", 0.9045, 0.3654, 0.7876], ["Ta", 0.1814, 0.2187, 0.8887], ["Ga", 0.2909, 0.3696, 0.2851], ["Ta", 0.5577, 0.9833, 0.0725], ["O", 0.667, 0.1427, 0.4053], ["O", 0.5009, 0.395, 0.9186], ["O", 0.0244, 0.8915, 0.2323], ["O", 0.3328, 0.5354, 0.7844], ["Ga", 0.9565, 0.7003, 0.9311], ["Ga", 0.7528, 0.6262, 0.1409], ["O", 0.9375, 0.8343, 0.0109], ["Ta", 0.4887, 0.496, 0.7938], ["Ga", 0.3796, 0.0434, 0.5285], ["O", 0.4033, 0.9954, 0.1236], ["Ga", 0.7234, 0.6387, 0.8432], ["O", 0.9821, 0.0272, 0.7111], ["O", 0.4968, 0.4438, 0.6341], ["O", 0.3877, 0.4362, 0.4011], ["Ta", 0.4732, 0.118, 0.814], ["O", 0.2416, 0.2287, 0.0361], ["O", 0.1753, 0.8771, 0.6935], ["O", 0.5909, 0.3644, 0.3412], ["Ga", 0.5373, 0.4493, 0.206], ["Ga", 0.1746, 0.8189, 0.1796], ["O", 0.8186, 0.7579, 0.2207], ["O", 0.2192, 0.0897, 0.5529], ["Ga", 0.5145, 0.7981, 0.8819], ["O", 0.434, 0.2111, 0.5141], ["O", 0.3355, 0.8768, 0.5093], ["O", 0.3379, 0.2156, 0.8213], ["Ga", 0.6264, 0.7016, 0.4495], ["Ga", 0.7173, 0.1438, 0.5701], ["Ta", 0.1514, 0.2555, 0.5257], ["Ga", 0.9891, 0.4942, 0.8302], ["Ga", 0.9858, 0.4958, 0.5536], ["Ga", 0.2119, 0.4541, 0.7246], ["O", 0.0151, 0.5529, 0.9811], ["O", 0.2051, 0.8701, 0.0345], ["O", 0.3601, 0.8018, 0.8414], ["O", 0.8244, 0.2301, 0.2355], ["Ga", 0.6627, 0.2419, 0.2537], ["O", 0.6045, 0.713, 0.6076], ["O", 0.1504, 0.3796, 0.8562], ["Ga", 0.1864, 0.8227, 0.5467], ["O", 0.1954, 0.035, 0.8526], ["O", 0.8098, 0.2082, 0.6924], ["O", 0.7737, 0.245, 0.9791], ["O", 0.5913, 0.5982, 0.1701], ["Ga", 0.9327, 0.9583, 0.5764], ["O", 0.1026, 0.7384, 0.8621], ["O", 0.1584, 0.4695, 0.2556], ["O", 0.1071, 0.2071, 0.7088], ["O", 0.6568, 0.0139, 0.6454], ["Ta", 0.6869, 0.853, 0.6478], ["O", 0.9367, 0.0664, 0.1139], ["O", 0.3327, 0.7544, 0.2254], ["Ta", 0.6332, 0.9859, 0.3441], ["O", 0.7277, 0.9497, 0.0631], ["O", 0.6045, 0.0966, 0.1996], ["O", 0.0016, 0.5995, 0.4291], ["O", 0.8313, 0.4855, 0.5906], ["O", 0.032, 0.1299, 0.3711], ["O", 0.7991, 0.984, 0.2925]]}, "structure_after_r2scan": {"lattice_angstrom": [[11.324, 0.132, -0.232], [0.132, 11.292, 0.077], [-0.232, 0.077, 11.597]], "sites_fractional": [["O", 0.5257, 0.8075, 0.0434], ["O", 0.3818, 0.4274, 0.1584], ["O", 0.0598, 0.8946, 0.49], ["O", 0.4956, 0.6953, 0.3582], ["Ga", 0.8669, 0.1241, 0.3584], ["Ga", 0.0893, 0.987, 0.3552], ["Ga", 0.8729, 0.6372, 0.3261], ["Ga", 0.6153, 0.2842, 0.9597], ["O", 0.879, 0.5361, 0.198], ["O", 0.9997, 0.3417, 0.5055], ["O", 0.2385, 0.9661, 0.3071], ["Ga", 0.9553, 0.1792, 0.767], ["O", 0.7737, 0.6576, 0.9853], ["O", 0.0108, 0.3424, 0.1105], ["O", 0.5444, 0.636, 0.8508], ["Ta", 0.9089, 0.2246, 0.0753], ["Ga", 0.4925, 0.7401, 0.1894], ["O", 0.8791, 0.6274, 0.8007], ["O", 0.0918, 0.6725, 0.2001], ["Ga", 0.0336, 0.5066, 0.1378], ["O", 0.7399, 0.5985, 0.3924], ["Ga", 0.3575, 0.7768, 0.3846], ["O", 0.0126, 0.1887, 0.9241], ["Ga", 0.3567, 0.0618, 0.2635], ["O", 0.516, 0.9736, 0.9004], ["O", 0.2115, 0.2637, 0.3753], ["Ga", 0.1389, 0.6068, 0.3421], ["O", 0.2363, 0.3611, 0.5853], ["O", 0.5943, 0.3314, 0.1226], ["O", 0.6669, 0.2997, 0.5666], ["O", 0.3791, 0.2194, 0.2405], ["O", 0.8582, 0.068, 0.5141], ["O", 0.6639, 0.8069, 0.8032], ["Ga", 0.1582, 0.0432, 0.6951], ["O", 0.5932, 0.2177, 0.7995], ["O", 0.0658, 0.5298, 0.681], ["O", 0.6781, 0.4721, 0.7918], ["O", 0.5032, 0.1641, 0.9999], ["O", 0.4248, 0.0376, 0.6834], ["Ga", 0.4101, 0.2719, 0.0924], ["Ta", 0.8728, 0.9107, 0.1425], ["Ta", 0.4997, 0.3523, 0.4911], ["O", 0.5814, 0.8793, 0.2287], ["Ta", 0.2052, 0.8564, 0.8775], ["O", 0.8457, 0.8282, 0.6292], ["O", 0.6666, 0.8603, 0.4574], ["O", 0.4697, 0.0185, 0.3884], ["O", 0.2274, 0.6956, 0.4456], ["Ta", 0.7642, 0.3765, 0.6898], ["O", 0.9082, 0.364, 0.7853], ["Ta", 0.1829, 0.2227, 0.8916], ["Ga", 0.2911, 0.3688, 0.2848], ["Ta", 0.5519, 0.9851, 0.0735], ["O", 0.6851, 0.1448, 0.3994], ["O", 0.4935, 0.3945, 0.9176], ["O", 0.0308, 0.8913, 0.2399], ["O", 0.3271, 0.5311, 0.7688], ["Ga", 0.9498, 0.702, 0.9316], ["Ga", 0.751, 0.6307, 0.1321], ["O", 0.9351, 0.8306, 0.0217], ["Ta", 0.4847, 0.4943, 0.7893], ["Ga", 0.3847, 0.0427, 0.5279], ["O", 0.3999, 0.9988, 0.1279], ["Ga", 0.719, 0.6352, 0.8382], ["O", 0.9936, 0.0183, 0.7203], ["O", 0.4993, 0.4408, 0.6323], ["O", 0.385, 0.4376, 0.4026], ["Ta", 0.4673, 0.1192, 0.814], ["O", 0.2581, 0.2403, 0.0309], ["O", 0.1899, 0.8785, 0.695], ["O", 0.5921, 0.3676, 0.3417], ["Ga", 0.534, 0.4579, 0.2115], ["Ga", 0.1691, 0.8175, 0.1768], ["O", 0.8153, 0.7586, 0.2192], ["O", 0.2203, 0.0882, 0.5509], ["Ga", 0.5112, 0.7984, 0.8841], ["O", 0.4395, 0.2083, 0.5127], ["O", 0.3474, 0.8738, 0.5113], ["O", 0.3341, 0.224, 0.8136], ["Ga", 0.6314, 0.6928, 0.4479], ["Ga", 0.723, 0.1397, 0.5723], ["Ta", 0.1409, 0.2496, 0.5102], ["Ga", 0.9947, 0.4947, 0.8283], ["Ga", 0.9747, 0.4953, 0.5493], ["Ga", 0.2057, 0.4452, 0.7118], ["O", 0.0163, 0.5529, 0.981], ["O", 0.1975, 0.8719, 0.0353], ["O", 0.352, 0.7893, 0.8561], ["O", 0.8236, 0.2307, 0.2308], ["Ga", 0.6594, 0.2425, 0.2533], ["O", 0.6103, 0.7037, 0.6033], ["O", 0.1475, 0.386, 0.8503], ["Ga", 0.199, 0.8215, 0.5516], ["O", 0.2061, 0.0388, 0.8553], ["O", 0.8084, 0.2009, 0.7012], ["O", 0.7742, 0.2631, 0.9845], ["O", 0.5921, 0.6011, 0.1663], ["Ga", 0.9425, 0.9475, 0.5874], ["O", 0.0882, 0.7482, 0.8588], ["O", 0.154, 0.4672, 0.263], ["O", 0.1055, 0.2082, 0.706], ["O", 0.6472, 0.0101, 0.6297], ["Ta", 0.6867, 0.8481, 0.6446], ["O", 0.9434, 0.0665, 0.1144], ["O", 0.3291, 0.763, 0.2252], ["Ta", 0.637, 0.983, 0.3444], ["O", 0.726, 0.96, 0.0662], ["O", 0.6016, 0.0954, 0.2039], ["O", 0.9996, 0.6007, 0.4273], ["O", 0.8226, 0.4883, 0.5952], ["O", 0.0279, 0.1319, 0.3838], ["O", 0.8065, 0.9819, 0.2956]]}, "run_times": ["r²SCAN and HSE06 on the channel's crystal in our DFT code (8 atoms): 28 s on 16 vCPUs (AMD EPYC).", "melt, quench and vibrations of the glass with PET-MAD, 6 runs (112 atoms): 1,640 to 2,777 s each on 4 vCPUs (AMD EPYC).", "r²SCAN relaxation of the glass in our DFT code, 6 runs (112 atoms): 153 to 510 s each on 16 vCPUs (AMD EPYC, Intel Xeon).", "levels of the glass in our DFT code, once with HSE06 and twice with dielectric-dependent PBE0, 6 runs (112 atoms): 334 to 880 s each on 16 vCPUs (AMD EPYC, Intel Xeon).", "melt and quench of the insulator on the channel with PET-MAD, 10 runs (257 atoms): 969 to 1,777 s each on 16 vCPUs (AMD EPYC, Intel Xeon).", "r²SCAN relaxation of the stack in our DFT code, 10 runs (257 atoms): 211 to 493 s each on 16 vCPUs (AMD EPYC, Intel Xeon)."]}